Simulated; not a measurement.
{"formula": "MoNi12Cu3", "space_group": "P4/mmm", "property": "Bader charges", "method": {"name": "r²SCAN, with Bader's analysis of the density", "program": "our DFT code", "known_error": "In our tests on over 100 crystals, our DFT code's and VASP's mean charges of an element differed by 0.01 e in the median, and by about 0.3 e at most, in perchlorates, where our DFT code's match a calculation with all the electrons."}, "notes": ["Sites are numbered by element in the order of the structure's list, and are given only where an element's atoms differ by 0.05 e or more.", "A Bader charge is not an oxidation state: in a salt it's usually smaller, and in an alloy it also counts how the atoms share the space.", "Our own script averages the atoms' charges, and gives any maximum of the density on a bond between two like atoms of a non-metal or metalloid to those atoms.", "Electrons between the atoms, as in an electride, count as an atom's unless the density has a maximum there.", "The remaining notes are on the crystal's structure and ground state.", "r²SCAN can give a metal moments that are too large, or that the real one lacks, and can choose the wrong order."], "caution": "The crystal's structure or ground state is in some doubt; see the notes after the results.", "structure": {"cell": {"a": 3.529, "c": 14.038}, "sites": [["Mo", "1a", 0, 0, 0], ["Ni", "1c", 0.5, 0.5, 0], ["Ni", "1d", 0.5, 0.5, 0.5], ["Ni", "2h", 0.5, 0.5, 0.2531], ["Ni", "4i", 0, 0.5, 0.1278], ["Ni", "4i", 0, 0.5, 0.3766], ["Cu", "1b", 0, 0, 0.5], ["Cu", "2g", 0, 0, 0.2542]], "relaxed_in": "r²SCAN", "starting_structure": "a calculated one from the Alexandria database"}, "values": {"mean_charges_e": {"Mo": 0.79, "Ni": -0.08, "Cu": 0.04}, "charges_of_unlike_sites_e": {"Ni1": -0.26, "Ni2": -0.03, "Ni3": 0.0, "Ni4": -0.14, "Ni5": -0.01}, "mean_basin_volumes_Å3": {"Mo": 12.5, "Ni": 10.9, "Cu": 10.6}}, "ground_state": {"method": "r²SCAN", "program": "our DFT code", "energy_above_hull_meV_per_atom": 44, "magnetic_order": "antiferromagnetic", "kind_of_order_is_decided_in_this_method": false}, "notes_on_the_results": {"notes": ["The remaining notes are on the crystal's structure and ground state.", "The magnetic order is undecided, since the lowest states are too close to rank with confidence."]}, "run_times": {"this_property": ["Our DFT code, r²SCAN single point with Bader charges (32 atoms, 676 k-points, spin-polarised): 2.1 min on 16 vCPUs (AMD EPYC)."]}}